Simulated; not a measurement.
{"material": "Pm-3m ScAl₃(110) on I4/mcm Cr₅B₃(101)", "family": "joints between two conductors", "design": {"substrate": "Cr5B3", "film": "ScAl3", "fit": 1}, "method": "One abrupt interface between two stoichiometric slabs in vacuum, at 0 K, with the film strained to the substrate. Indices are on the axes of each space group's standard setting. Each crystal was relaxed beforehand in r²SCAN+rVV10 in VASP. The learned potential PET-MAD ranked its faces and endings, and with D3 chose the arrangement, and but for magnetic metals and some other magnets set the film's thinning and inner displacements and each slab's far face, which DFT holds as they are. r²SCAN+rVV10 in our DFT code (PAW, 480 eV, dipole correction) relaxed up to 6 Å on each side of the interface, and the same atoms of each slab alone, for up to three pairs of endings. The values are those of the pair with the highest work of separation less the cost of its two cuts, which is the potential's less what the bare slabs gain in DFT.", "check_against_measurements": {"summary": "The works were compared with published values for 30 pairs. The 6 pairs of solid elements, whose values rest on estimated surface energies, were 0.27 J/m² off (root mean square), but the 24 of a metal on a carbide, nitride or boride, mostly measured as liquid drops and then raised by 28% (the median by which the solid metals' calculated surface energies exceed their liquids' measured surface tensions), were 1.3 J/m² too high on average, and their differences hardly beat predicting none (1.15 against 1.26 J/m²). The work functions of 41 faces, nearly all of elements, were 0.31 eV off, and 0.11 eV too low on average. Works between other compounds, and the distance, are unchecked. About a fifth of the library was added after this comparison: most of its magnets, ordered alloys and semimetals, every crystal of over 24 atoms, and those with Pr, Nd or a noble gas.", "properties": {"work of separation": {"bar": "missed, with an error in a change of 1.18 J/m², against a bar of 0.45 and 1.44 for predicting no change", "least_change_taken_as_resolved": "1.45 J/m²"}, "contact potential": {"bar": "missed, with an error in a change of 0.41 eV, against a bar of 0.30 and 0.82 for predicting no change", "least_change_taken_as_resolved": "0.45 eV"}}}, "warnings": ["Nothing tests how far the two crystals would react in time, or whether this interface could be grown. Other faces, endings or oxygen contents can give very different values."], "caution": "Some of these results are doubtful; see the notes after them.", "substrate": {"formula": "Cr5B3", "space_group": "I4/mcm", "lattice_lengths_A": [5.404, 5.404, 9.836], "face": "(101)", "cells_in_the_ending": 1, "outer_planes_before_relaxing": "B, Cr₃ at 0.6 Å, B at 1.1 Å, Cr at 1.4 Å", "on_the_relaxed_bare_face": "each element's outermost atom lies at a depth of 0.0 Å for B and 0.6 Å for Cr", "bare_work_function_eV": 4.92}, "film": {"formula": "ScAl3", "space_group": "Pm-3m", "lattice_lengths_A": [4.079, 4.079, 4.079], "face": "(110)", "cells_in_the_ending": 1, "outer_planes_before_relaxing": "Al₂, ScAl at 1.4 Å, Al₂ at 2.9 Å", "on_the_relaxed_bare_face": "each element's outermost atom lies at a depth of 0.0 Å for Al and 1.5 Å for Sc", "note": "The lattice lengths are the unstrained crystal's, and the bare levels the strained film's.", "bare_work_function_eV": 4.1}, "fit": "4 cells of ScAl₃(110) on 3 of Cr₅B₃(101), with [1-1-2] along [1-3-1], in 91.0 Å² and 184 atoms; the film is strained by −0.6% and −2.7% in the plane and +0.9% along its normal", "values": {"work_of_separation_J_per_m2": 3.56, "shortest_distance_across_A": 2.08, "contact_potential_eV": -0.82}, "standard_errors": {"work_of_separation_J_per_m2": 0.04, "contact_potential_eV": 0.3, "shortest_distance_across_A": 0.07}, "definitions": {"work_of_separation_J_per_m2": "The energy to part the interface into two relaxed slabs, with the film still strained.", "shortest_distance_across_A": "The shortest distance between an atom of the substrate and one of the film.", "contact_potential_eV": "The film's work function less the substrate's, on the bare faces that join.", "standard_errors": "Rough allowances for tied endings, a field in a slab, charge in r²SCAN's bands or a semimetal's gap on the k-mesh. They aren't statistical, and leave out the method's own error."}, "search": ["the learned potential PET-MAD, with D3's dispersion, relaxed 48 placings of 6 pairs of endings, and has a work of separation of 3.92 J/m² for this one", "Cr₅B₃ ends, before relaxing and in one cell of its face, in B, Cr₃ at 0.6 Å, B at 1.1 Å, Cr at 1.4 Å", "ScAl₃ ends, before relaxing and in one cell of its face, in Al₂, ScAl at 1.4 Å, Al₂ at 2.9 Å"], "other_endings": ["in the same DFT with Cr₅B₃ ending in B, Cr at 0.3 Å, B at 0.6 Å, Cr₃ at 1.2 Å and ScAl₃ ending in ScAl, Al₂ at 1.4 Å, ScAl at 2.9 Å, which ranks 0.01 J/m² behind: contact potential −1.36 eV and work of separation 3.55 J/m², with a bare work function of 4.86 eV for Cr₅B₃, a bare work function of 3.51 eV for ScAl₃ and Al–B nearest across (its joined cell's furthest atom, of Al, moved 1.26 Å; less sure, for a rearranged joined cell)", "in the same DFT with ScAl₃ ending in ScAl, Al₂ at 1.4 Å, ScAl at 2.9 Å, which ranks 0.08 J/m² behind: contact potential −1.42 eV and work of separation 3.48 J/m², with a bare work function of 3.51 eV for ScAl₃ and Al–B nearest across (its joined cell's furthest atom, of Al, moved 1.08 Å)", "another pair of endings ties with the first, in this ranking or in the potential's alone, so its values could have come first"], "bonding": "shortest distance across 2.08 Å (Al–B, the film's atom first); contacts within 1.17 times their covalent radii and 0.7 Å of both atoms' shortest: Al–B 8.8 per nm² at 2.08–2.32 Å, Al–Cr 25.3 per nm² at 2.36–2.80 Å, Sc–B 2.2 per nm² at 2.43–2.47 Å, Sc–Cr 2.2 per nm² at 3.07–3.14 Å", "structure": {"cell_A": [[8.107, 5.611, 0.0], [-8.107, 5.611, 0.0], [0.0, 0.0, 35.84]], "symbols": "Cr B Cr B Cr Cr Cr B Cr B Cr B Cr Cr Cr B Cr B Cr B Cr Cr Cr B Cr B Cr B Cr Cr Cr B Cr B Cr B Cr Cr Cr B Cr B Cr B Cr Cr Cr B Cr B Cr B Cr Cr Cr B Cr B Cr B Cr Cr Cr B Cr B Cr B Cr Cr Cr B Cr B Cr B Cr Cr Cr B Cr B Cr B Cr Cr Cr B Cr B Cr B Cr Cr Cr B Cr B Cr B Cr Cr Cr B Cr B Cr B Cr Cr Cr B Cr B Cr B Cr Cr Cr B Sc Al Al Al Sc Al Al Al Sc Al Al Al Sc Al Al Al Sc Al Al Al Sc Al Al Al Sc Al Al Al Sc Al Al Al Sc Al Al Al Sc Al Al Al Sc Al Al Al Sc Al Al Al Sc Al Al Al Sc Al Al Al Sc Al Al Al Sc Al Al Al", "substrate_atoms": 120, "positions_from_the_learned_potential_A": [[-1.7, 7.03, 6.64], [0.01, 8.16, 6.98], [-4.35, 3.88, 7.23], [2.1, 5.75, 7.35], [0.89, 9.93, 7.85], [0.0, 6.1, 7.82], [1.8, 7.76, 8.09], [-2.05, 6.33, 8.52], [-0.96, 8.22, 8.89], [-5.43, 3.93, 9.13], [-3.62, 5.23, 9.46], [0.63, 7.02, 9.74], [-0.92, 5.63, 10.18], [2.69, 7.33, 10.33], [0.92, 9.04, 10.44], [-0.64, 7.63, 10.89], [-4.48, 3.84, 11.19], [0.01, 10.78, 11.49], [0.93, 6.5, 11.82], [2.06, 8.31, 12.12], [-1.78, 6.91, 12.56], [-0.0, 8.62, 12.68], [-6.33, 4.72, 12.8], [-4.76, 3.31, 13.24], [-3.63, 5.12, 13.55], [0.02, 6.45, 13.85], [1.79, 7.78, 14.18], [0.65, 9.61, 14.48], [-0.91, 8.2, 14.84], [-5.38, 4.28, 15.05], [-1.77, 6.01, 15.12], [-3.31, 4.63, 15.63], [0.97, 6.38, 15.9], [2.74, 7.75, 16.24], [0.92, 9.13, 16.51], [-5.99, 5.29, 16.84], [-4.36, 3.87, 17.28], [-2.67, 5.9, 17.41], [-0.79, 7.45, 17.06], [0.54, 5.96, 18.01], [1.0, 1.42, 6.64], [2.71, 2.55, 6.98], [-1.65, 9.49, 7.23], [-3.31, 5.75, 7.35], [3.6, 4.32, 7.85], [-5.4, 6.1, 7.82], [-3.6, 7.76, 8.09], [0.65, 0.72, 8.52], [1.74, 2.61, 8.89], [5.38, 3.93, 9.13], [7.19, 5.23, 9.46], [-4.78, 7.02, 9.74], [-6.33, 5.63, 10.18], [-2.71, 7.33, 10.33], [3.62, 3.43, 10.44], [2.06, 2.02, 10.89], [-1.78, 9.46, 11.19], [2.71, 5.17, 11.49], [-4.48, 6.5, 11.82], [-3.34, 8.31, 12.12], [0.93, 1.3, 12.56], [2.7, 3.01, 12.68], [4.47, 4.72, 12.79], [-2.08, 8.93, 13.22], [7.18, 5.13, 13.54], [-5.41, 6.46, 13.86], [-3.64, 7.79, 14.14], [3.33, 3.98, 14.51], [1.76, 2.57, 14.95], [5.38, 4.3, 15.02], [-7.18, 6.02, 15.17], [-0.63, 10.22, 15.57], [-4.48, 6.42, 15.88], [-2.74, 7.75, 16.11], [3.6, 3.4, 16.52], [4.7, 5.2, 17.02], [-1.87, 9.45, 17.06], [-8.06, 5.61, 17.36], [1.67, 1.64, 17.54], [-4.7, 5.89, 17.9], [3.7, 7.03, 6.64], [-2.7, 2.55, 6.98], [1.05, 3.88, 7.23], [7.5, 5.75, 7.35], [-1.81, 4.32, 7.85], [5.41, 6.1, 7.82], [-0.9, 2.15, 8.09], [3.35, 6.33, 8.52], [-3.67, 2.61, 8.89], [-0.02, 3.93, 9.13], [1.78, 5.23, 9.46], [6.03, 7.02, 9.74], [4.48, 5.63, 10.18], [-0.01, 1.72, 10.33], [-1.78, 3.43, 10.44], [4.77, 7.63, 10.89], [0.92, 3.84, 11.19], [-2.7, 5.17, 11.49], [6.33, 6.5, 11.82], [-0.64, 2.7, 12.12], [3.63, 6.91, 12.56], [-2.7, 3.01, 12.68], [-0.93, 4.71, 12.8], [0.63, 3.31, 13.25], [1.78, 5.11, 13.56], [5.4, 6.45, 13.88], [-0.93, 2.18, 14.2], [-2.06, 3.99, 14.51], [-3.62, 2.58, 14.94], [-0.01, 4.27, 15.09], [3.63, 5.98, 15.19], [2.06, 4.56, 15.64], [6.31, 6.39, 15.94], [-0.05, 2.15, 16.27], [-1.82, 3.51, 16.57], [-0.67, 5.31, 16.88], [0.9, 3.91, 17.36], [2.68, 5.68, 17.38], [4.51, 7.24, 17.5], [6.06, 5.71, 17.96], [-3.17, 8.6, 29.2], [4.94, 5.79, 29.15], [2.91, 4.39, 27.76], [2.91, 7.19, 27.76], [4.94, 5.79, 26.21], [-3.17, 8.59, 26.28], [2.91, 7.2, 24.82], [2.91, 4.38, 24.82], [-3.17, 8.59, 23.42], [4.93, 5.81, 23.3], [2.99, 4.32, 21.84], [2.99, 7.17, 21.88], [4.93, 5.77, 20.14], [-3.08, 8.54, 20.48], [1.92, 7.68, 18.38], [3.01, 3.97, 19.0], [0.88, 8.6, 29.2], [-7.22, 5.79, 29.15], [-1.14, 10.0, 27.76], [-1.14, 1.57, 27.76], [-7.22, 5.79, 26.21], [0.88, 8.59, 26.28], [-1.14, 1.58, 24.82], [-1.14, 9.99, 24.82], [0.88, 8.59, 23.44], [-7.26, 5.79, 23.41], [-1.21, 10.0, 21.93], [-1.28, 1.69, 21.72], [-7.38, 5.89, 20.67], [0.93, 8.53, 20.71], [-1.06, 1.9, 18.48], [-0.8, 9.71, 19.18], [0.88, 2.98, 29.2], [0.88, 5.79, 29.15], [-1.14, 4.39, 27.76], [-1.14, 7.19, 27.76], [0.88, 5.79, 26.21], [0.88, 2.98, 26.28], [-1.14, 7.2, 24.82], [-1.14, 4.38, 24.82], [0.86, 2.98, 23.29], [0.92, 5.77, 23.32], [-1.1, 4.4, 21.81], [-1.12, 7.16, 21.97], [1.1, 5.72, 20.37], [0.82, 2.96, 20.15], [-1.13, 7.07, 19.35], [-1.17, 4.46, 18.94], [-3.17, 2.98, 29.2], [-3.17, 5.79, 29.15], [-5.2, 4.39, 27.76], [-5.2, 7.19, 27.76], [-3.17, 5.79, 26.21], [-3.17, 2.98, 26.28], [-5.2, 7.2, 24.82], [-5.2, 4.38, 24.82], [-3.17, 3.01, 23.3], [-3.15, 5.77, 23.34], [-5.25, 4.36, 21.88], [-5.17, 7.14, 22.04], [-3.22, 5.64, 20.45], [-3.56, 2.95, 19.75], [-5.05, 7.18, 19.49], [-6.11, 4.55, 18.88]], "relaxed_positions_A": [[-1.7, 7.03, 6.64], [0.01, 8.16, 6.98], [-4.35, 3.88, 7.23], [2.1, 5.75, 7.35], [0.89, 9.93, 7.85], [0.0, 6.1, 7.82], [1.8, 7.76, 8.09], [-2.05, 6.33, 8.52], [-0.96, 8.22, 8.89], [-5.43, 3.93, 9.13], [-3.62, 5.23, 9.46], [0.63, 7.02, 9.74], [-0.92, 5.63, 10.18], [2.69, 7.33, 10.33], [0.92, 9.04, 10.44], [-0.64, 7.63, 10.89], [-4.48, 3.84, 11.19], [0.01, 10.78, 11.49], [0.93, 6.5, 11.82], [2.06, 8.31, 12.12], [-1.78, 6.91, 12.56], [0.0, 8.62, 12.68], [-6.32, 4.72, 12.81], [-4.76, 3.32, 13.25], [-3.62, 5.12, 13.55], [0.02, 6.46, 13.86], [1.81, 7.8, 14.19], [0.66, 9.61, 14.49], [-0.91, 8.21, 14.85], [-5.37, 4.3, 15.07], [-1.77, 6.01, 15.13], [-3.3, 4.65, 15.65], [0.97, 6.4, 15.93], [2.74, 7.77, 16.24], [0.93, 9.13, 16.52], [-5.99, 5.3, 16.88], [-4.38, 3.91, 17.29], [-2.68, 5.92, 17.43], [-0.79, 7.45, 17.08], [0.54, 5.97, 18.05], [1.0, 1.42, 6.64], [2.71, 2.55, 6.98], [-1.65, 9.49, 7.23], [-3.31, 5.75, 7.35], [3.6, 4.32, 7.85], [-5.4, 6.1, 7.82], [-3.6, 7.76, 8.09], [0.65, 0.72, 8.52], [1.74, 2.61, 8.89], [5.38, 3.93, 9.13], [7.19, 5.23, 9.46], [-4.78, 7.02, 9.74], [-6.33, 5.63, 10.18], [-2.71, 7.33, 10.33], [3.62, 3.43, 10.44], [2.06, 2.02, 10.89], [-1.78, 9.46, 11.19], [2.71, 5.17, 11.49], [-4.48, 6.5, 11.82], [-3.34, 8.31, 12.12], [0.93, 1.3, 12.56], [2.7, 3.01, 12.68], [4.47, 4.73, 12.8], [-2.07, 8.94, 13.22], [7.19, 5.12, 13.54], [-5.4, 6.47, 13.87], [-3.64, 7.81, 14.16], [3.33, 3.98, 14.52], [1.75, 2.58, 14.95], [5.39, 4.33, 15.03], [-7.18, 6.02, 15.17], [-0.62, 10.24, 15.59], [-4.48, 6.42, 15.91], [-2.74, 7.75, 16.13], [3.61, 3.44, 16.54], [4.7, 5.18, 17.14], [-1.85, 9.47, 17.04], [-8.05, 5.64, 17.39], [1.69, 1.67, 17.52], [-4.71, 5.91, 17.95], [3.7, 7.03, 6.64], [-2.7, 2.55, 6.98], [1.05, 3.88, 7.23], [7.5, 5.75, 7.35], [-1.81, 4.32, 7.85], [5.41, 6.1, 7.82], [-0.9, 2.15, 8.09], [3.35, 6.33, 8.52], [-3.67, 2.61, 8.89], [-0.02, 3.93, 9.13], [1.78, 5.23, 9.46], [6.03, 7.02, 9.74], [4.48, 5.63, 10.18], [-0.01, 1.72, 10.33], [-1.78, 3.43, 10.44], [4.77, 7.63, 10.89], [0.92, 3.84, 11.19], [-2.7, 5.17, 11.49], [6.33, 6.5, 11.82], [-0.64, 2.7, 12.12], [3.63, 6.91, 12.56], [-2.7, 3.01, 12.68], [-0.92, 4.71, 12.81], [0.64, 3.31, 13.25], [1.79, 5.11, 13.57], [5.41, 6.46, 13.89], [-0.92, 2.19, 14.2], [-2.06, 3.99, 14.51], [-3.62, 2.59, 14.95], [0.01, 4.3, 15.09], [3.65, 5.99, 15.2], [2.08, 4.58, 15.67], [6.3, 6.41, 15.98], [-0.05, 2.16, 16.26], [-1.78, 3.53, 16.55], [-0.67, 5.32, 16.91], [0.89, 3.92, 17.36], [2.69, 5.69, 17.42], [4.52, 7.24, 17.5], [6.09, 5.72, 18.02], [-3.21, 8.6, 29.31], [4.9, 5.79, 29.26], [2.87, 4.39, 27.87], [2.87, 7.19, 27.87], [4.9, 5.79, 26.32], [-3.21, 8.59, 26.39], [2.87, 7.2, 24.93], [2.87, 4.38, 24.93], [-3.21, 8.59, 23.5], [4.89, 5.81, 23.4], [2.94, 4.35, 21.94], [2.96, 7.18, 21.96], [4.89, 5.78, 20.18], [-3.16, 8.53, 20.6], [1.93, 7.69, 18.42], [2.97, 3.98, 19.04], [0.84, 8.6, 29.31], [-7.26, 5.79, 29.26], [-1.18, 10.0, 27.87], [-1.18, 1.57, 27.87], [-7.26, 5.79, 26.32], [0.84, 8.59, 26.39], [-1.18, 1.58, 24.93], [-1.18, 9.99, 24.93], [0.85, 8.59, 23.52], [-7.3, 5.79, 23.5], [-1.24, 10.0, 22.01], [-1.32, 1.66, 21.87], [-7.41, 5.89, 20.74], [0.89, 8.55, 20.76], [-1.03, 1.94, 18.47], [-0.83, 9.74, 19.21], [0.84, 2.98, 29.31], [0.85, 5.79, 29.26], [-1.18, 4.39, 27.87], [-1.18, 7.19, 27.87], [0.84, 5.79, 26.32], [0.84, 2.98, 26.39], [-1.18, 7.2, 24.93], [-1.18, 4.38, 24.93], [0.82, 2.98, 23.39], [0.88, 5.77, 23.41], [-1.15, 4.37, 21.88], [-1.16, 7.15, 22.04], [1.06, 5.74, 20.41], [0.79, 2.98, 20.25], [-1.22, 7.11, 19.37], [-1.19, 4.48, 18.95], [-3.21, 2.98, 29.31], [-3.21, 5.79, 29.26], [-5.24, 4.39, 27.87], [-5.23, 7.19, 27.87], [-3.21, 5.79, 26.32], [-3.21, 2.98, 26.39], [-5.23, 7.2, 24.93], [-5.24, 4.38, 24.93], [-3.2, 3.0, 23.43], [-3.19, 5.77, 23.43], [-5.28, 4.36, 22.0], [-5.21, 7.14, 22.13], [-3.27, 5.63, 20.51], [-3.57, 2.94, 19.79], [-5.13, 7.18, 19.55], [-6.15, 4.55, 18.91]], "largest_force_eV_per_A": 0.029}, "notes_on_the_results": {"warnings": ["The joined cell has rearranged, moving an atom of Al in ScAl₃ by 1.3 Å, and another search could end elsewhere."]}, "run_times": ["structure search with the learned potential PET-MAD and D3 (184 atoms): 499 s on 16 vCPUs (AMD EPYC).", "r²SCAN+rVV10 relaxation of a slab in our DFT code, 7 runs (64 to 184 atoms): 27 to 454 s each on 16 vCPUs (AMD EPYC, Intel Xeon).", "r²SCAN+rVV10 single point of a slab in our DFT code, 7 runs (64 to 184 atoms): 46 to 670 s each on 16 vCPUs (AMD EPYC, Intel Xeon)."]}